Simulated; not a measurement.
{"formula": "NiS", "space_group": "P6_3/mmc", "property": "electric field gradients and quadrupole couplings", "method": {"name": "r²SCAN", "program": "our DFT code", "known_error": "In our tests on 74 crystals, none a known magnet or with a U, 83 quadrupole couplings lay typically 10% from the measured ones, but small ones can be far off, and in four salts with nearly degenerate d orbitals Fe's Mössbauer splittings were mostly 1.6 to 3 times too large."}, "notes": ["The gradients are for atoms at rest. Vzz is the tensor's principal value of largest size. A coupling is the size of eQVzz/h, for the isotope's tabulated quadrupole moment Q (Stone, IAEA, INDC(NDS)-0833, 2021).", "The gradient at Ni is less sure than the known error says. In our repeats of gradients over 0.3 × 10²¹ V/m² that passed our other checks, our DFT code's and VASP's sizes differed by over a quarter at 17 of 48 sites of Ni and 12 of 44 of Ir, against 4% of all others.", "The gradients are those of the magnetic state, whose order, uneven filling of the orbitals or slight distortion can give a site a gradient or an asymmetry that the structure's symmetry forbids. Where it makes a site's atoms differ, the largest is given. An NQR line leaves out the hyperfine field of that order, which would split it.", "The remaining notes are on the crystal's structure and ground state.", "r²SCAN's large moments can open a gap in a chalcogenide or pnictide of Fe, Co or Ni that is really a metal, as FeSe is, though a real gap may also be over twice as wide.", "r²SCAN can choose the wrong magnetic order, or give one to a crystal that really has none."], "values": {"sites": {"Ni": {"Vzz_1e21_V_per_m2": 0.31, "asymmetry": 0.0, "isotope": "61Ni", "quadrupole_coupling_size_MHz": 1.2, "highest_NQR_line_MHz": 0.599}, "S": {"Vzz_1e21_V_per_m2": -3.01, "asymmetry": 0.0, "Vzz_axis": "along c", "isotope": "33S", "quadrupole_coupling_size_MHz": 5.05, "highest_NQR_line_MHz": 2.52}}}, "structure": {"cell": {"a": 3.466, "c": 5.395}, "sites": [["Ni", "2a", 0, 0, 0], ["S", "2c", "1/3", "2/3", 0.25]], "relaxed_in": "r²SCAN", "starting_structure": "a measured one from the Crystallography Open Database"}, "ground_state": {"method": "r²SCAN", "program": "our DFT code", "energy_above_hull_meV_per_atom": 0, "magnetic_order": "antiferromagnetic"}, "notes_on_the_results": {"notes": ["By Löwdin's projections, S's p orbital along the axis of Vzz holds 1.65 electrons, and the two across it 1.60 each on average. These counts move charge from anions to cations, so they compare only between sites with like neighbours, and to about 0.03 electron. In our tests an imbalance of under 0.2 electron followed the gradient poorly."]}, "run_times": {"this_property": ["Our DFT code, r²SCAN single point with electric field gradients (4 atoms, 847 k-points, spin-polarised): 17 s on 4 vCPUs (AMD EPYC).", "Our DFT code, r²SCAN single point (4 atoms, 847 k-points, spin-polarised): 18 s on 4 vCPUs (AMD EPYC).", "Together these used 2.3 vCPU-minutes."]}}